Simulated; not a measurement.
{"series": "Permittivity and gap: perovskite SrTiO₃ with 4 Na for Sr and 4 M for Ti in 8 formula units, with its cations in a quasi-random order, stress-free", "what_changes": "M", "about": "These values are gathered from the members' own records, and the series may have further members that aren't given here. A pair of members is compared in the methods that have both. The methods disagree on it if two put it in opposite orders, each by more than any stated margin, and it's otherwise too close to tell if one is within that margin. Signs are counted likewise. A percentage is null where the mean size is within the margin. Agreement between methods doesn't show that they're right.", "quantities": [{"quantity": "1000 over the mean static permittivity", "methods_and_checks": ["DFT in VASP at 0 K, in small ordered cells, from structures that the learned potential PET-MAD proposed. Each functional has its own relaxations. A ferroelectric cell's permittivity is that of one frozen domain. So a dopant or strain that makes it more polar can lower it here, and yet raise it at room temperature, by bringing the Curie point nearer. No such permittivity has a check against measurements. Of the checks against measurements that bear on such cells, r²SCAN+rVV10 passed 2 and missed 3, as the members' records say. It missed the check of changes with doping and alloying. A doped cell is one arrangement in one shape of cell, either of which can decide the sign of a change. Undoped SrTiO₃ is slightly ferroelectric here in r²SCAN+rVV10 and PBEsol, but not in the LDA, so a change that undoes this can raise its permittivity. The real crystal isn't polar even when cold, because of its ions' quantum motion, which is left out here."], "members": [{"member": "Nb", "note": "As the cell repeats, its added Na and Nb atoms form an endless network of sites under 4 Å apart. Its own record lists a doubt."}, {"member": "Ta", "note": "As the cell repeats, its added Na and Ta atoms form an endless network of sites under 4 Å apart. Its own record lists a doubt."}]}, {"quantity": "the permittivity between fields of ±1 MV/cm along the most polarisable axis", "methods_and_checks": ["DFT in VASP at 0 K, in small ordered cells, from structures that the learned potential PET-MAD proposed. Each functional has its own relaxations. Of the checks against measurements that bear on such cells, r²SCAN+rVV10 passed none and missed 1, as the members' records say. A doped cell is one arrangement in one shape of cell, either of which can decide the sign of a change."], "members": [{"member": "Nb", "note": "As the cell repeats, its added Na and Nb atoms form an endless network of sites under 4 Å apart. Its own record lists a doubt."}, {"member": "Ta", "note": "As the cell repeats, its added Na and Ta atoms form an endless network of sites under 4 Å apart. Its own record lists a doubt."}]}, {"quantity": "the gap, in eV", "methods_and_checks": ["DFT in VASP at 0 K, in small ordered cells, from structures that the learned potential PET-MAD proposed. Each functional has its own relaxations, but for the hybrids and any G₀W₀, which are on the r²SCAN+rVV10 structures. Of the checks against measurements that bear on such cells, HSE06 passed 1 and missed none, as the members' records say. A doped cell is one arrangement in one shape of cell, either of which can decide the sign of a change."], "members": [{"member": "Nb", "note": "As the cell repeats, its added Na and Nb atoms form an endless network of sites under 4 Å apart. Its own record lists a doubt.", "r²SCAN+rVV10": 2.32, "PBEsol": 1.93, "LDA": 1.89, "HSE06": 3.33, "dielectric-dependent hybrid": 3.43}, {"member": "Ta", "note": "As the cell repeats, its added Na and Ta atoms form an endless network of sites under 4 Å apart. Its own record lists a doubt.", "r²SCAN+rVV10": 2.62, "PBEsol": 2.18, "LDA": 2.17, "HSE06": 3.7, "dielectric-dependent hybrid": 3.84}], "agreement": {"margin": 0.02, "all methods": {"on_each_member's_sign": {"agree": 2, "disagree": 0}, "on_each_pair's_order": {"agree": 1, "disagree": 0}}, "PBEsol against r²SCAN+rVV10": {"on_each_member's_sign": {"agree": 2, "disagree": 0}, "on_each_pair's_order": {"agree": 1, "disagree": 0}, "mean_difference": -0.415, "mean_absolute_difference_as_percent_of_the_mean_size": 16.8, "mean_absolute_difference_in_changes_between_members_as_percent_of_their_mean_size": 16.7}, "LDA against r²SCAN+rVV10": {"on_each_member's_sign": {"agree": 2, "disagree": 0}, "on_each_pair's_order": {"agree": 1, "disagree": 0}, "mean_difference": -0.44, "mean_absolute_difference_as_percent_of_the_mean_size": 17.8, "mean_absolute_difference_in_changes_between_members_as_percent_of_their_mean_size": 6.7}, "HSE06 against r²SCAN+rVV10": {"on_each_member's_sign": {"agree": 2, "disagree": 0}, "on_each_pair's_order": {"agree": 1, "disagree": 0}, "mean_difference": 1.05, "mean_absolute_difference_as_percent_of_the_mean_size": 42.3, "mean_absolute_difference_in_changes_between_members_as_percent_of_their_mean_size": 23.3}, "dielectric-dependent hybrid against r²SCAN+rVV10": {"on_each_member's_sign": {"agree": 2, "disagree": 0}, "on_each_pair's_order": {"agree": 1, "disagree": 0}, "mean_difference": 1.17, "mean_absolute_difference_as_percent_of_the_mean_size": 47.2, "mean_absolute_difference_in_changes_between_members_as_percent_of_their_mean_size": 36.7}}}]}